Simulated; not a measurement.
{"formula": "Dy", "space_group": "P6_3/mmc", "property": "electric field gradients and quadrupole couplings", "method": {"name": "r²SCAN", "program": "our DFT code", "known_error": "In our tests on 74 crystals, none a known magnet or with a U, 83 quadrupole couplings lay typically 10% from the measured ones, but small ones can be far off, and in four salts with nearly degenerate d orbitals Fe's Mössbauer splittings were mostly 1.6 to 3 times too large."}, "notes": ["The gradients are for atoms at rest. Vzz is the tensor's principal value of largest size, in 10²¹ V/m², and η its asymmetry.", "The gradients are those of the magnetic state, whose order, uneven filling of the orbitals or slight distortion can give a site a gradient or an asymmetry that the structure's symmetry forbids.", "In our tests on five metals of lanthanides with 4f in the core, each relaxed in both codes, our DFT code's and VASP's gradients at atoms other than the lanthanide and Pt differed by up to a quarter, and small ones and their asymmetries by more.", "The remaining notes are on the crystal's structure and ground state.", "Dy is calculated as trivalent, with its 4f electrons held in the core, so their moment and levels are left out. Its PAW file is pslibrary's, regenerated with an added f projector that was set by agreement with VASP."], "caution": "The crystal's structure or ground state is in some doubt; see the notes after the results.", "values": {"sites": null}, "structure": {"cell": {"a": 3.601, "c": 5.751}, "sites": [["Dy", "2c", "1/3", "2/3", 0.25]], "relaxed_in": "r²SCAN", "starting_structure": "a measured one from the Crystallography Open Database"}, "ground_state": {"method": "r²SCAN", "program": "our DFT code", "energy_above_hull_meV_per_atom": 0, "magnetic_order_without_4f_moments": "ferromagnetic", "kind_of_order_is_decided_in_this_method": false}, "notes_on_the_results": {"notes": ["At Dy, Vzz = +4.31 along c and η = 0.", "Nothing at Dy counts as a value, since the 4f electrons are frozen as a round shell, which leaves out their own gradient.", "The remaining notes are on the crystal's structure and ground state.", "The magnetic order is undecided, since the lowest states are too close to rank with confidence. DFT often gives a metal weak moments, outside its 4f shells, that the real one lacks, so this one's may not be real."]}, "run_times": {"this_property": ["Our DFT code, r²SCAN single point with electric field gradients (2 atoms, 19,220 k-points, spin-polarised): 50 s on 16 vCPUs (AMD EPYC).", "Our DFT code, r²SCAN single point with electric field gradients (2 atoms, 7,406 k-points, spin-polarised): 41 s on 4 vCPUs (AMD EPYC).", "Together these used 16 vCPU-minutes."]}}